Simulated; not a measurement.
{"formula": "Ba3CrS5", "space_group": "P6_3/mcm", "property": "lattice thermal conductivity", "of": {"temperature_K": 300}, "method": {"name": "harmonic phonons by finite displacements in r²SCAN", "program": "Our DFT code for the forces and phonopy 4.13 for the interpolation, with our own scripts for the force constants and sums", "known_error": "In our tests of r²SCAN, 11 of 136 crystals with a measured structure had an imaginary mode, and in 7 crystals whose lowest mode was at 20i to 73i cm⁻¹, VASP's lay within 9 cm⁻¹ of it."}, "notes": ["Its magnetic state has less symmetry than its space group, as has any distortion that comes with it, which can split modes, and where it makes two kinds of one named point, the softer is listed.", "The electrons are smeared by 0.15 eV, which weakens any anomaly that comes from the Fermi surface.", "The k-points can move a metal's low modes far: in our tests a denser mesh raised one by half in one metal, and made a large imaginary one real in another.", "The remaining notes are on the crystal's structure and ground state.", "Without a U, r²SCAN can turn an insulating sulfide or selenide with moments into a metal, as r²SCAN did GaV₄S₈ in our tests, though most such metals had no gap in HSE06 either.", "r²SCAN can give a metal moments that are too large, or that the real one lacks, and can choose the wrong order."], "caution": "Some of these results are doubtful; see the notes after them.", "structure": {"cell": {"a": 9.222, "c": 6.099}, "sites": [["Ba", "6g", 0.3813, 0, 0.25], ["Cr", "2b", 0, 0, 0], ["S", "4d", "1/3", "2/3", 0], ["S", "6g", 0.7899, 0, 0.25]], "relaxed_in": "r²SCAN", "starting_structure": "a measured one from the Crystallography Open Database"}, "values": {"conductivity_W_per_m_K": null}, "ground_state": {"method": "r²SCAN", "program": "our DFT code", "energy_above_hull_meV_per_atom": 73, "magnetic_order": "ferrimagnetic"}, "notes_on_the_results": {"notes": ["No conductivity was calculated, since the Boltzmann equation needs every phonon to be real.", "The imaginary modes weren't calculated again with more k-points, although too few can make one where the bands are steep.", "There are imaginary modes at 2 of the 4 wavevectors that were calculated. The lowest calculated mode is 141i cm⁻¹ at A. It has 86% of its kinetic energy on S and 14% on Ba, and moves the atoms mostly along c. S moves furthest. So in r²SCAN the crystal would distort at 0 K, but that functional can invent such a mode in a magnetic metal. In our test it gave a stable ferromagnet (hcp Co) a mode of about 250i cm⁻¹ in two codes, where PBEsol has a real one at 266 cm⁻¹.", "The remaining notes are on the crystal's structure and ground state.", "The crystal's relaxation began in space group P6_3cm with 18 atoms in the primitive cell, and ended within 0.03 Å of the higher symmetry of space group P6_3/mcm."]}, "run_times": {"this_property": ["Our DFT code, r²SCAN single point, 56 runs (spin-polarised): from 20 s (18 atoms, 96 k-points) to 2.7 min (36 atoms, 48 k-points) on 16 vCPUs (AMD EPYC), summing to 83 min.", "phonopy, phonon spectrum and thermal properties from given force constants (18 atoms): 2 s on 4 vCPUs (Intel Xeon).", "phonopy, phonon density of states from given force constants (18 atoms): 1 s on 4 vCPUs (Intel Xeon).", "Together these used 22 vCPU-hours."]}}